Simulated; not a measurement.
{"material": "amorphous SiO₂/largely crystalline HfO₂ with an oxide layer of Tm, at 3.6×10¹⁴ cations/cm²", "family": "thinner and thicker dipole layers between amorphous silica and largely crystalline hafnia", "design": {"dopant": "Tm", "codopant": null, "share": 50, "cations": 4}, "added_cations_1e14_per_cm2": {"Tm": 3.63}, "method": "Learned potentials made this structure. NEP89 quenched the two films, and PET-MAD relaxed them, and then, with every mass set to 25 u, melted the middle of the stack at 5000 K, held it at 3200 K for 4.5 ps, cooled it to 1400 K in 9 ps and then to 100 K, and relaxed it. r²SCAN in our DFT code at 500 eV (PAW, Γ point, dipole correction) then relaxed it for up to 12 steps, towards 0.12 eV/Å. Atoms tagged 0 stayed where the potentials put them, and those tagged 2 moved as one body. The undoped stacks' and crystalline oxides' values were calculated beforehand in our DFT code, with the same PAW files. A threshold shift is the vacuum step of a blank, which is the same stack with a layer of HfO₂, less this stack's. The learned potential is poor for open 4f shells, so it melted Lu in place of Tm, and only the DFT relaxation tells the two apart. There Tm is trivalent, with its 4f electrons held in the core, so their levels are left out of the gap. The blank's layer has as many cations as this one. What HSE06 adds to the blank is taken from a blank with eight. No cell was tested for whether bonds still join the silica to the hafnia.", "check_against_measurements": "At this dose the method failed its check. With La, Al and Y, mean shifts from the blank were 0.165 V off, where predicting no shift gives 0.166, though the three came out in the measured order. From the stack with no layer, which wasn't the check's zero, they were 0.05 V off. The measured values were interpolated or scaled from other doses, and the other elements and quantities are unchecked at this one. No measured shift was compared for Tm.", "limits": "There is no silicon channel, gate metal or fixed charge, and the layer was put at the interface by hand. The potentials have no explicit long-range electrostatics. PET-MAD's energies favour large dipoles more than r²SCAN's do, so it probably exaggerates differences between layers. The slab's free faces can set its gap. The melt's height is fixed by an assumed volume for each oxide, which the added thickness mostly repeats.", "note": "This is one small glass. Its step scatters from glass to glass by 0.6 to 1.2 V, depending on the layer, so only the mean of many is a prediction. A state's shares are as our DFT code divides it among the atoms, and another division would give other shares.", "caution": "Some of these results are doubtful; see the notes after them.", "zero_of_the_shifts": "The blank only adds HfO₂ to HfO₂, which should shift nothing, yet its vacuum step lies 0.21 ± 0.05 V from that of the stack with no layer, for an unknown cause. So the zero of these shifts is unsure by about that much, and those from the blank were mostly more negative than the measured ones. This layer's mean shift is negative from the blank and positive from the stack with no layer, so the calculation doesn't show which way it moves a threshold.", "threshold_shift_of_all_cells_V": {"mean": -0.012, "standard_error": 0.068, "cells": 128, "mean_from_the_stack_with_no_layer": 0.201}, "r2SCAN": {"vacuum_step_hafnia_less_silica_eV": -1.631, "slab_gap_eV": 4.144, "highest_filled_state_shares": {"O": 0.94, "Si": 0.04, "Hf": 0.0, "Tm": 0.01}, "lowest_empty_state_shares": {"O": 0.39, "Si": 0.0, "Hf": 0.6, "Tm": 0.0}, "threshold_shift_V": -0.03, "largest_force_left_eV_per_angstrom": 0.061, "dopants": {"Tm": {"effective_coordination_number": 4.46, "oxygen_bond_angstrom": 2.178, "share_of_its_oxygens_on_Si": 0.67, "share_of_its_oxygens_on_Hf": 0.5}}, "Si_O_Si_bridges": 40, "oxygens_on_one_Si": 16, "O_O_bonds": 0}, "structure_from_the_learned_potentials": {"cell_angstrom": [10.5, 10.5, 28.0], "elements": "O Si O O O O Si O O O Si O O O Si O O Si O Si O Si O O O Si O Si Si O Si Si O O O O Si O O O O O Si O O O O O Si Si Si Si O O O O O O O O Si O O Si Si Si O O Si O Si O O Hf O Hf Hf Hf Hf O Hf O Hf Hf O O Hf O Hf O Hf O Hf O O Hf O O O Hf O Hf O O O O O O O O O O Hf O O O O O O O O O O O Hf Hf Hf O Hf O O Hf O O O O Hf O Hf O Hf O O O O Tm O Tm O Tm Tm O O O", "tags": "0101000010011010010001010111010000100011110111101101010110111110100100111122112212211212121122221111122122211221212221111222122111121211122221211111111111", "positions_angstrom": [[2.121, 7.28, 5.33], [6.609, 9.301, 9.947], [10.264, 1.556, 8.065], [3.949, 2.136, 15.324], [2.691, 8.242, 7.819], [8.355, 8.876, 6.884], [4.831, 10.38, 6.213], [0.05, 10.174, 6.104], [8.203, 2.133, 11.098], [6.27, 8.581, 8.452], [0.687, 0.964, 6.841], [2.661, 8.614, 11.753], [3.821, 3.765, 10.438], [10.127, 7.461, 5.701], [1.395, 7.548, 11.522], [0.096, 8.623, 8.116], [5.405, 4.219, 6.479], [5.256, 4.328, 9.873], [1.073, 3.748, 7.669], [0.381, 2.865, 8.824], [3.674, 9.359, 5.635], [9.291, 3.317, 11.319], [3.021, 3.514, 5.806], [8.042, 8.954, 10.757], [0.8, 4.905, 5.346], [7.65, 4.319, 16.233], [6.954, 6.293, 13.225], [2.56, 3.002, 15.388], [0.868, 6.426, 5.913], [2.152, 1.543, 17.671], [1.425, 3.586, 6.094], [3.498, 0.993, 8.436], [4.831, 1.484, 5.739], [4.603, 10.494, 7.806], [6.582, 0.417, 9.899], [6.742, 6.724, 6.722], [9.913, 8.779, 6.654], [4.023, 2.496, 8.038], [3.561, 1.008, 10.031], [4.849, 4.637, 13.474], [10.434, 8.084, 12.078], [8.521, 4.59, 12.046], [6.857, 8.356, 6.966], [5.938, 5.182, 11.072], [1.765, 6.146, 12.188], [9.798, 3.644, 9.77], [6.198, 3.024, 9.657], [1.055, 6.288, 7.532], [5.623, 5.706, 12.531], [8.277, 5.31, 13.471], [1.317, 7.613, 8.422], [9.151, 9.259, 11.98], [0.813, 2.128, 5.691], [10.032, 0.077, 12.032], [2.126, 0.716, 7.584], [4.56, 9.189, 13.468], [2.728, 2.002, 12.249], [6.137, 9.443, 5.97], [8.418, 9.009, 13.451], [1.34, 7.293, 9.956], [4.262, 8.474, 12.031], [1.559, 2.499, 9.876], [4.439, 6.858, 12.408], [5.452, 5.758, 7.093], [6.669, 1.841, 10.709], [3.242, 7.932, 6.301], [4.287, 6.706, 6.486], [5.356, 8.809, 10.91], [4.372, 2.923, 6.495], [5.309, 5.519, 8.699], [2.941, 2.391, 10.727], [9.432, 6.137, 14.136], [2.519, 9.483, 17.024], [2.919, 5.824, 13.743], [2.542, 3.453, 20.649], [4.293, 4.867, 21.135], [6.006, 3.342, 18.549], [9.404, 5.748, 18.522], [4.292, 10.114, 21.149], [6.047, 5.979, 20.855], [4.33, 5.842, 17.007], [9.541, 3.449, 20.653], [0.792, 4.864, 21.135], [2.072, 8.256, 18.66], [10.316, 8.897, 16.435], [2.542, 0.727, 20.853], [9.522, 9.066, 18.33], [4.291, 8.74, 22.62], [0.944, 0.3, 16.491], [7.788, 3.491, 22.608], [4.1, 0.631, 17.523], [9.642, 0.668, 17.242], [9.543, 2.198, 22.237], [2.542, 8.701, 20.665], [4.289, 3.495, 22.606], [0.793, 10.112, 21.149], [10.416, 2.918, 12.351], [7.84, 10.119, 19.003], [0.737, 4.602, 18.949], [3.184, 8.831, 15.111], [2.82, 4.051, 16.675], [7.794, 4.865, 21.138], [0.792, 6.299, 22.666], [7.913, 2.926, 17.003], [4.293, 1.056, 22.665], [6.04, 3.454, 20.651], [6.04, 8.702, 20.665], [0.282, 7.347, 18.617], [6.047, 1.391, 17.757], [0.793, 1.054, 22.667], [0.795, 3.493, 22.606], [8.184, 7.493, 18.59], [2.543, 7.446, 22.244], [4.332, 4.69, 18.879], [7.798, 6.298, 22.669], [9.542, 0.722, 20.858], [6.044, 0.727, 20.855], [0.784, 9.891, 18.987], [8.762, 5.389, 16.685], [4.118, 6.832, 15.228], [4.194, 2.288, 18.795], [9.544, 5.977, 20.851], [9.541, 8.698, 20.664], [4.292, 6.3, 22.664], [7.718, 0.894, 16.816], [7.791, 10.112, 21.151], [6.043, 2.202, 22.236], [1.818, 7.358, 14.542], [2.464, 3.393, 18.56], [4.746, 9.907, 15.948], [1.568, 10.026, 14.624], [2.543, 2.203, 22.234], [4.467, 9.745, 18.917], [2.541, 5.979, 20.85], [7.278, 9.345, 16.632], [2.787, 6.73, 17.757], [6.412, 8.639, 18.475], [7.793, 1.053, 22.67], [9.544, 7.445, 22.244], [0.793, 8.74, 22.62], [6.044, 7.448, 22.246], [6.042, 4.49, 16.71], [7.788, 8.739, 22.622], [7.62, 4.165, 14.577], [5.827, 1.856, 12.095], [0.942, 1.323, 13.05], [1.24, 2.009, 15.284], [6.534, 9.495, 14.599], [2.282, 4.076, 14.226], [5.629, 2.588, 13.994], [10.267, 7.986, 14.488], [7.708, 4.685, 19.074], [5.56, 7.12, 17.712], [6.979, 1.029, 14.929]]}, "structure_after_r2SCAN": {"cell_angstrom": [10.5, 10.5, 28.0], "elements": "O Si O O O O Si O O O Si O O O Si O O Si O Si O Si O O O Si O Si Si O Si Si O O O O Si O O O O O Si O O O O O Si Si Si Si O O O O O O O O Si O O Si Si Si O O Si O Si O O Hf O Hf Hf Hf Hf O Hf O Hf Hf O O Hf O Hf O Hf O Hf O O Hf O O O Hf O Hf O O O O O O O O O O Hf O O O O O O O O O O O Hf Hf Hf O Hf O O Hf O O O O Hf O Hf O Hf O O O O Tm O Tm O Tm Tm O O O", "tags": "0101000010011010010001010111010000100011110111101101010110111110100100111122112212211212121122221111122122211221212221111222122111121211122221211111111111", "positions_angstrom": [[2.121, 7.28, 5.33], [6.562, 9.306, 9.919], [10.264, 1.556, 8.065], [3.835, 2.09, 15.262], [2.691, 8.242, 7.819], [8.355, 8.876, 6.884], [4.831, 10.38, 6.213], [0.05, 10.174, 6.104], [8.162, 2.143, 11.042], [6.27, 8.581, 8.452], [0.687, 0.964, 6.841], [2.573, 8.591, 11.689], [3.796, 3.762, 10.41], [10.127, 7.461, 5.701], [1.316, 7.515, 11.481], [0.096, 8.623, 8.116], [5.405, 4.219, 6.479], [5.234, 4.316, 9.843], [1.073, 3.748, 7.669], [0.381, 2.865, 8.824], [3.674, 9.359, 5.635], [9.244, 3.331, 11.263], [3.021, 3.514, 5.806], [7.978, 8.925, 10.714], [0.8, 4.905, 5.346], [7.554, 4.284, 16.088], [6.865, 6.3, 13.182], [2.453, 2.975, 15.28], [0.868, 6.426, 5.913], [2.037, 1.514, 17.551], [1.425, 3.586, 6.094], [3.498, 0.993, 8.436], [4.831, 1.484, 5.739], [4.603, 10.494, 7.806], [6.548, 0.417, 9.863], [6.742, 6.724, 6.722], [9.913, 8.779, 6.654], [4.023, 2.496, 8.038], [3.551, 1.003, 10.03], [4.757, 4.632, 13.426], [10.36, 8.066, 12.01], [8.466, 4.623, 11.937], [6.857, 8.356, 6.966], [5.91, 5.142, 11.062], [1.661, 6.098, 12.121], [9.787, 3.656, 9.735], [6.181, 3.028, 9.587], [1.055, 6.288, 7.532], [5.538, 5.696, 12.489], [8.195, 5.303, 13.368], [1.317, 7.613, 8.422], [9.099, 9.25, 11.898], [0.813, 2.128, 5.691], [9.979, 0.063, 11.889], [2.126, 0.716, 7.584], [4.462, 9.17, 13.373], [2.719, 2.009, 12.247], [6.137, 9.443, 5.97], [8.381, 9.019, 13.374], [1.299, 7.229, 9.929], [4.176, 8.452, 11.94], [1.536, 2.481, 9.893], [4.353, 6.836, 12.308], [5.452, 5.758, 7.093], [6.637, 1.851, 10.641], [3.242, 7.932, 6.301], [4.287, 6.706, 6.486], [5.283, 8.816, 10.849], [4.372, 2.923, 6.495], [5.309, 5.519, 8.699], [2.932, 2.387, 10.719], [9.345, 6.118, 14.051], [2.418, 9.462, 16.881], [2.825, 5.787, 13.647], [2.434, 3.41, 20.49], [4.185, 4.825, 20.976], [5.89, 3.316, 18.407], [9.302, 5.714, 18.375], [4.184, 10.072, 20.989], [5.939, 5.937, 20.696], [4.249, 5.812, 16.86], [9.433, 3.407, 20.494], [0.684, 4.822, 20.976], [1.97, 8.231, 18.503], [10.24, 8.86, 16.333], [2.434, 0.685, 20.693], [9.411, 9.025, 18.197], [4.183, 8.698, 22.461], [0.833, 0.274, 16.384], [7.68, 3.449, 22.448], [3.997, 0.618, 17.368], [9.528, 0.632, 17.095], [9.435, 2.156, 22.078], [2.434, 8.658, 20.506], [4.181, 3.453, 22.447], [0.685, 10.07, 20.989], [10.34, 2.916, 12.323], [7.726, 10.094, 18.852], [0.627, 4.568, 18.799], [3.076, 8.807, 14.99], [2.72, 4.035, 16.548], [7.686, 4.822, 20.979], [0.684, 6.256, 22.507], [7.838, 2.887, 16.832], [4.185, 1.014, 22.506], [5.932, 3.412, 20.492], [5.932, 8.66, 20.506], [0.187, 7.309, 18.474], [5.937, 1.375, 17.619], [0.685, 1.012, 22.508], [0.687, 3.451, 22.446], [8.074, 7.458, 18.46], [2.435, 7.403, 22.085], [4.241, 4.661, 18.727], [7.69, 6.256, 22.509], [9.434, 0.679, 20.698], [5.936, 0.685, 20.695], [0.678, 9.87, 18.829], [8.645, 5.369, 16.545], [4.022, 6.82, 15.108], [4.082, 2.258, 18.662], [9.436, 5.935, 20.691], [9.433, 8.656, 20.504], [4.184, 6.258, 22.505], [7.609, 0.867, 16.692], [7.683, 10.07, 20.991], [5.935, 2.16, 22.076], [1.726, 7.333, 14.435], [2.354, 3.354, 18.416], [4.665, 9.86, 15.837], [1.446, 9.992, 14.5], [2.435, 2.161, 22.075], [4.356, 9.708, 18.762], [2.433, 5.937, 20.691], [7.203, 9.305, 16.498], [2.73, 6.711, 17.644], [6.302, 8.603, 18.317], [7.685, 1.011, 22.511], [9.436, 7.403, 22.085], [0.685, 8.698, 22.461], [5.936, 7.406, 22.087], [5.939, 4.435, 16.538], [7.68, 8.697, 22.462], [7.531, 4.127, 14.434], [5.768, 1.877, 12.003], [0.878, 1.287, 12.955], [1.134, 1.99, 15.182], [6.441, 9.438, 14.489], [2.182, 4.044, 14.117], [5.528, 2.561, 13.912], [10.185, 7.972, 14.395], [7.6, 4.641, 18.917], [5.508, 7.077, 17.518], [6.869, 0.981, 14.809]]}, "notes_on_the_results": {"known_limit": "Where our DFT code holds a lanthanide's 4f shell in the core, it uses pslibrary's PAW files with an added f projector. That projector was set by agreement with VASP, so a repeat in VASP isn't wholly independent. "}, "run_times": ["melt and quench of 2 cells with the learned potential PET-MAD, 64 runs (154 atoms): 1,906 to 5,126 s each on 4 vCPUs (AMD EPYC, Intel Xeon).", "r²SCAN relaxation in our DFT code, 128 runs (154 atoms): 114 to 823 s each on 16 vCPUs (AMD EPYC, Intel Xeon).", "HSE06 single point in our DFT code, 4 runs (154 atoms): 477 to 564 s each on 16 vCPUs (AMD EPYC)."]}